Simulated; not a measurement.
{"formula": "Sc6Rh5", "space_group": "Immm", "property": "orbital make-up of the electronic states", "method": {"name": "r²SCAN, with Löwdin's projections of the states", "program": "our DFT code", "known_error": "In our tests on 61 crystals, our DFT code and VASP agreed within 0.05 eV on a centre and 1 point on a share nine times in ten, but another choice of orbitals often changes a share by 10 to 60% of itself, and typically moves a centre by 0.1 eV, or by 0.3 for an early metal's d and 0.7 for a metal's p."}, "notes": ["Our DFT code projects the states on free atoms' orbitals, made orthogonal by Löwdin's method, and our own script averages over energy, so counts and shares are approximate.", "A shell's centre is the mean energy of the middle 80% of its filled states, over all its element's atoms, and its marks are the means around their 10% and 90% points. Its count includes its share of the bonds, so a formally empty shell has one too.", "Energies are from the Fermi level, and states are counted down to −12 eV, or −17 for Sc 3d. A shell may have gaps between its marks, so its centre is a mean and needn't be a level. Weight in a distant band can pull a mark far out, and the centre too.", "Densities of states are of both spins, and are converged to about 5%, except beside narrow peaks and in dips. Those at the Fermi level are averaged over about 0.1 eV, so beside a steep edge they take in its tail.", "The rest of the states lies in shells that aren't named, such as most elements' outer s, or in no orbital, as between the atoms. Most metals' empty p shells aren't projected on, so their neighbours' counts and shares take in part of that weight.", "The d shell of Sc is wide enough to take in part of the neighbours' states, so its weight in the filled states and at the Fermi level can be too high."], "values": {"filled_shells": {"Sc 3d": {"electrons_per_atom": 1.8, "centre_eV": -2.29, "lower_mark_eV": -3.9, "upper_mark_eV": -0.3}, "Rh 4d": {"electrons_per_atom": 8.4, "centre_eV": -2.79, "lower_mark_eV": -3.9, "upper_mark_eV": -1.7}}, "states_at_the_fermi_level_per_eV_per_atom": 0.48, "mean_states_per_eV_per_atom_in_ranges_from_the_fermi_level": {"−1.5 to 0 eV": 0.5, "−0.3 to 0 eV": 0.52, "0 to 0.3 eV": 0.41, "0 to 1.5 eV": 0.71}, "shares_at_the_fermi_level_percent": {"Sc 3d": 59, "Rh 4d": 14, "the rest": 26}, "states_at_the_fermi_level_per_eV_per_atom_of_its_element": {"Sc 3d": 0.52, "Rh 4d": 0.15}}, "structure": {"cell": {"a": 4.543, "b": 6.318, "c": 13.675}, "sites": [["Sc", "4g", 0, 0.2549, 0], ["Sc", "8l", 0, 0.2464, 0.3348], ["Rh", "2b", 0, 0.5, 0.5], ["Rh", "4i", 0, 0, 0.1642], ["Rh", "4j", 0.5, 0, 0.329]], "relaxed_in": "r²SCAN", "starting_structure": "a calculated one from the Alexandria database"}, "ground_state": {"method": "r²SCAN", "program": "our DFT code", "energy_above_hull_meV_per_atom": 30, "magnetic_order": "none"}, "notes_on_the_results": {"notes": ["Within 1.5 eV of the Fermi level the density of states, per eV and atom and averaged over about 0.1 eV, is highest (1.32) at the upper end of that range. Within 1.5 eV of the Fermi level it is lowest (0.37) at +0.30 eV."]}, "run_times": {"this_property": ["Our DFT code, r²SCAN single point with density of states (11 atoms, 8×8×8 k-mesh, 15×15×15 k-mesh for the density of states): 52 s on 16 vCPUs (AMD EPYC)."]}}